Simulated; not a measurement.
{"material": "Re(0001) on CaCO₃(10−14) (calcite structure)", "family": "metal films on oxides and halides", "design": {"metal": "Re(0001)", "substrate": "CaCO3(10-14)"}, "interface": "Re(0001) on CaCO₃(10−14) (calcite structure)", "metal_structure": "hcp", "model": "A clean film on a clean face, at 0 K. It is strained to a common cell with at least six of its atoms to a layer, and never to a smaller one or a multiple of that, even where the two lattices match, so it usually meets the face at many different sites. The work of adhesion is the work to part them, or twice the metal's surface energy if that is less. The contact angle follows from it by the Young–Dupré equation.", "method": "r²SCAN+rVV10 with PAW at 450 eV, in the DFT code. The learned potential PET-MAD searched for the face's reconstruction and the film's placing, and DFT relaxed the lowest that it found, with the ceramic's lower half held and the film's outer layers rigid. There is no dipole correction. Each material's crystal and surface energy, and an insulator's band edges, were calculated once beforehand, and aren't among this design's timed runs.", "check_against_measurements": {"summary": "The work of adhesion was compared with published wetting, mostly read at second hand (Harding 1970, Ogino 1973, Li 1992, Gladkikh 2015, and others). Nearly all is of liquid drops, whose works were divided by 0.78, the median ratio of the liquids' measured tensions to the calculated surface energies. On 46 pairs, changes were 0.73 J/m² off, against 0.84 for predicting none, but changes of substrate alone were no better than predicting none, and Fe, Co and Ni on silica came out about 1 J/m² too low. So the least change is supported only for a change of metal. A single contact angle, fitted to all pairs, does better, at 0.60. Pairs that reacted in the laboratory were left out, though some are allowed here, such as Ti on MgO. The angle was not scored, and the height and the barrier are unchecked. Three pairs that were found later, on Y₂O₃ and BaTiO₃, were missed by 0.4 to 0.6 J/m², and leave those figures nearly as they are. Only 16 of the listed crystals were compared, so the rest are unchecked, as are films of Sb, Bi and compounds.", "properties": {"work of adhesion": {"bar": "missed, with an error in a change of 0.73 J/m² where at most 0.45 was allowed, and 73% of signs right where 80% were needed", "least_change_taken_as_resolved": "0.8 J/m²"}}, "failed": {"a work of adhesion's change between two substrates": "an error in a change of 0.68 J/m², against a bar of 0.45 and 0.60 for predicting no change"}}, "work_of_adhesion_J_per_m2": 0.9, "work_to_part_J_per_m2": 0.9, "work_to_part_before_sides_relax_J_per_m2": 1.01, "work_to_part_by_PET_MAD_J_per_m2": 0.83, "given_back_as_sides_relax_J_per_m2": {"film": 0.06, "ceramic": 0.05}, "contact_angle_degrees": 136, "metal_surface_energy_J_per_m2": 3.21, "ceramic_surface_energy_mean_of_both_faces_J_per_m2": 0.64, "first_layer_above_highest_ceramic_atom_angstrom": 2.34, "first_layer_to_nearest_ceramic_atom": {"Re–O": {"least_angstrom": 2.33, "mean_angstrom": 2.79, "film_atoms": 6, "film_atoms_near_the_least": 3, "near_means_within_angstrom": 0.35}, "Re–Ca": {"least_angstrom": 3.23, "mean_angstrom": 3.39, "film_atoms": 6, "film_atoms_near_the_least": 6, "near_means_within_angstrom": 0.35}, "Re–C": {"least_angstrom": 3.18, "mean_angstrom": 3.35, "film_atoms": 6, "film_atoms_near_the_least": 4, "near_means_within_angstrom": 0.35}}, "in_the_top_angstrom_of_a_cell_of_the_bare_face": "4 O, 2 C and 2 Ca", "area_angstrom2": 40.1, "film_principal_strains": [0.0475, -0.0266], "angle_as_laid_between_film_shortest_in_plane_bond_and_face_shortest_repeat_degrees": 28.2, "k_mesh": [5, 3, 1], "electron_barrier_with_HSE06_edges_eV": 3.04, "ceramic_HSE06_gap_on_its_mesh_eV": 7.19, "barrier_range_over_the_middle_atoms_eV": 0.17, "barrier_definition": "The bulk's HSE06 conduction edge, lined up on the electrostatic potential at the slab's middle atoms, less the slab's r²SCAN+rVV10 Fermi level. The range is the span of those atoms' line-ups. That span is between single sites of a thin, relaxed slab, and isn't the mean's error. In 173 test designs the innermost atoms alone moved the mean by at most about 0.25 eV.", "bulk_HSE06_and_r2SCAN_edges_seconds_on_16_CPUs": 52, "crystals": ["CaCO₃ is indexed in R-3c, with a = 4.994 Å, c = 16.799 Å, as DFT relaxed it. It started from the Crystallography Open Database's entry 9000965, which PET-MAD relaxed first."], "structure_relaxed_by_PET_MAD": {"cell_angstrom": [[-2.635, 4.242, 0.0], [-6.827, -4.242, 0.0], [0.0, 0.0, 27.298]], "elements": ["O", "O", "Ca", "C", "C", "O", "Ca", "O", "O", "O", "O", "O", "Ca", "C", "C", "O", "Ca", "O", "O", "O", "O", "O", "Ca", "C", "C", "O", "Ca", "O", "O", "O", "Re", "Re", "Re", "Re", "Re", "Re", "Re", "Re", "Re", "Re", "Re", "Re", "Re", "Re", "Re", "Re", "Re", "Re", "Re", "Re", "Re", "Re", "Re", "Re"], "positions_angstrom": [[-5.65, 0.371, 5.501], [-1.394, 1.133, 5.5], [-7.685, 1.088, 6.257], [-7.999, -2.065, 6.18], [-4.616, 0.108, 6.18], [-8.759, -1.017, 6.097], [-1.65, -1.008, 6.256], [-4.014, -1.039, 6.095], [-6.969, -2.014, 6.98], [-4.112, 1.007, 6.979], [-1.645, -0.264, 8.45], [-7.016, 0.762, 8.451], [-3.653, 0.67, 9.227], [-4.042, -2.511, 9.227], [-0.628, -0.39, 9.227], [-4.721, -1.419, 9.227], [-7.066, -1.451, 9.227], [-2.585, 2.759, 9.227], [-5.683, 1.6, 10.042], [-7.132, -3.684, 10.042], [-7.155, -1.06, 11.53], [-3.329, 0.41, 11.52], [-6.357, -3.99, 12.276], [-2.746, 1.141, 12.388], [-6.232, -0.859, 12.388], [-3.257, 2.279, 12.721], [-5.61, 2.425, 12.28], [-5.434, -1.822, 12.714], [-1.658, 0.711, 12.925], [-6.127, 0.307, 12.92], [-1.173, 0.815, 15.145], [-1.322, 3.597, 15.279], [-3.419, -0.627, 15.285], [-3.61, 2.203, 15.169], [-5.678, -2.076, 15.184], [-5.848, 0.719, 15.148], [-2.733, 0.829, 17.31], [-2.931, 3.651, 17.308], [-5.02, -0.601, 17.323], [-5.176, 2.195, 17.316], [-0.439, 2.195, 17.319], [-7.451, 0.81, 17.31], [-1.144, 0.794, 19.573], [-1.324, 3.622, 19.573], [-3.42, -0.62, 19.573], [-3.599, 2.208, 19.573], [-5.695, -2.034, 19.573], [-5.875, 0.794, 19.573], [-2.721, 0.794, 21.798], [-2.9, 3.622, 21.798], [-4.997, -0.62, 21.798], [-5.176, 2.208, 21.798], [-0.445, 2.208, 21.798], [-7.452, 0.794, 21.798]]}, "structure_relaxed_by_DFT": {"cell_angstrom": [[-2.635, 4.242, 0.0], [-6.827, -4.242, 0.0], [0.0, 0.0, 27.298]], "elements": ["O", "O", "Ca", "C", "C", "O", "Ca", "O", "O", "O", "O", "O", "Ca", "C", "C", "O", "Ca", "O", "O", "O", "O", "O", "Ca", "C", "C", "O", "Ca", "O", "O", "O", "Re", "Re", "Re", "Re", "Re", "Re", "Re", "Re", "Re", "Re", "Re", "Re", "Re", "Re", "Re", "Re", "Re", "Re", "Re", "Re", "Re", "Re", "Re", "Re"], "positions_angstrom": [[-5.65, 0.371, 5.501], [-1.394, 1.133, 5.5], [-7.685, 1.088, 6.257], [-7.999, -2.065, 6.18], [-4.616, 0.108, 6.18], [-8.759, -1.017, 6.097], [-1.65, -1.008, 6.256], [-4.014, -1.039, 6.095], [-6.969, -2.014, 6.98], [-4.112, 1.007, 6.979], [-1.645, -0.264, 8.45], [-7.016, 0.762, 8.451], [-3.653, 0.67, 9.227], [-4.042, -2.511, 9.227], [-0.628, -0.39, 9.227], [-4.721, -1.419, 9.227], [-7.066, -1.451, 9.227], [-2.585, 2.759, 9.227], [-5.671, 1.605, 10.022], [-7.12, -3.674, 10.02], [-7.119, -1.008, 11.47], [-3.279, 0.383, 11.467], [-6.298, -3.958, 12.267], [-2.673, 1.183, 12.276], [-6.169, -0.813, 12.315], [-3.174, 2.341, 12.517], [-5.547, 2.452, 12.269], [-5.367, -1.777, 12.607], [-1.6, 0.766, 12.844], [-6.085, 0.34, 12.872], [-1.209, 0.824, 15.148], [-1.361, 3.619, 15.275], [-3.44, -0.633, 15.282], [-3.628, 2.214, 15.202], [-5.696, -2.06, 15.196], [-5.874, 0.717, 15.167], [-2.753, 0.819, 17.296], [-2.952, 3.65, 17.288], [-5.045, -0.602, 17.306], [-5.208, 2.204, 17.297], [-0.468, 2.197, 17.298], [-7.481, 0.812, 17.289], [-1.168, 0.784, 19.57], [-1.348, 3.611, 19.57], [-3.444, -0.63, 19.57], [-3.623, 2.198, 19.57], [-5.719, -2.044, 19.57], [-5.899, 0.784, 19.57], [-2.745, 0.784, 21.795], [-2.924, 3.611, 21.795], [-5.021, -0.63, 21.795], [-5.2, 2.197, 21.795], [-0.469, 2.197, 21.795], [-7.476, 0.784, 21.795]]}, "run_times": ["search of a film's placings with PET-MAD (54 atoms): 46 s on 16 vCPUs (AMD EPYC).", "r²SCAN+rVV10 relaxation of a slab, 5 runs (24 to 54 atoms): 22 to 136 s each on 16 vCPUs (AMD EPYC).", "r²SCAN+rVV10 levels of a slab (54 atoms): 38 s on 16 vCPUs (AMD EPYC)."]}